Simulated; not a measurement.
{"formula": "ScMnCoP2", "space_group": "I-4m2", "property": "electric field gradients and quadrupole couplings", "method": {"name": "r²SCAN", "program": "dft", "known_error": "In our tests on 74 crystals, 83 quadrupole couplings of various elements lay typically 10% from the measured ones, and within 25% four times in five, though small ones can be far off."}, "notes": ["The gradients are for atoms at rest. Vzz is the tensor's principal value of largest size. A coupling is the size of eQVzz/h, for the isotope's tabulated quadrupole moment Q (Stone, IAEA, INDC(NDS)-0833, 2021).", "The remaining notes are on the crystal's structure and ground state.", "r²SCAN puts the magnetic metals Cr, Fe and Co too low in energy beside many of their compounds, so one that has been made can seem unstable, most of all where that element is among its competing phases."], "caution": "Some of these results are doubtful; see the notes after them.", "structure": {"cell": {"a": 3.74, "c": 9.142}, "sites": [["Sc", "2a", 0, 0, 0], ["Mn", "2c", 0, 0.5, 0.25], ["Co", "2d", 0, 0.5, 0.75], ["P", "4e", 0, 0, 0.3735]], "relaxed_in": "r²SCAN", "starting_structure": "a calculated one from the Alexandria database"}, "values": {"sites": {"Sc": {"Vzz_1e21_V_per_m2": -1.87, "asymmetry": 0.0, "Vzz_axis": "along c", "isotope": "45Sc", "quadrupole_coupling_size_MHz": 9.93, "highest_NQR_line_MHz": 2.13}, "Mn": {"Vzz_1e21_V_per_m2": -0.11, "asymmetry": 0.0, "isotope": "55Mn", "quadrupole_coupling_size_MHz": 0.891, "highest_NQR_line_MHz": 0.267}, "Co": {"Vzz_1e21_V_per_m2": -0.56, "asymmetry": 0.0, "isotope": "59Co", "quadrupole_coupling_size_MHz": 5.64, "highest_NQR_line_MHz": 1.21}, "P": {"Vzz_1e21_V_per_m2": 4.4, "asymmetry": 0.65}}}, "ground_state": {"method": "r²SCAN", "program": "dft", "energy_above_hull_meV_per_atom": 159, "magnetic_order": "none"}, "notes_on_the_results": {"notes": ["At Mn, Co and P, a coarser mesh of k-points may change the gradient by up to a quarter, or by 0.04 × 10²¹ V/m² where it is small."]}, "run_times": {"this_property": ["r²SCAN single point with electric field gradients, 2 runs (5 atoms): 24 s (3,087 k-points) and 49 s (6,561 k-points) on 4 vCPUs (AMD EPYC)."]}}